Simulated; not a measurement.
{"formula": "BaCrN3", "space_group": "P2_1/m", "property": "magnetocrystalline anisotropy and orbital moments", "method": {"name": "r²SCAN with spin–orbit coupling, in the projected form, by second variation, summed by tetrahedra", "program": "dft", "known_error": "On 20 ferromagnetic metals in our tests, given their measured structures and orders, it had the measured easy direction for 16 and the anisotropy constant within a factor of two for 10, but another order can reverse its sign. r²SCAN has no unique form for spins that can tilt. On 60 random magnets with small cells, in the DFT code but with smearing, older PAW data and coarser k-meshes, the spin–orbit part in its multicollinear form, which we trust less, differed from the projected form's by a median of 21%, and had the other sign for 6. In the projected form, second variation came within 10% of self-consistent runs for 56 of the 58 of those that had both."}, "notes": ["The anisotropy is for 0 K, and includes the dipolar energy. We haven't tested the orbital moments against measurements.", "An element's sites are numbered as they come in the structure.", "The remaining notes are on the crystal's structure and ground state.", "r²SCAN can give a metal moments that are too large, or that the real one lacks, and can choose the wrong order."], "caution": "The crystal's structure or ground state is in some doubt; see the notes after the results.", "values": {"anisotropy_constant_MJ_per_m3": 0.074, "anisotropy_energy_meV_per_magnetic_atom": 0.035, "easy_axis": "[103]", "hard_axis": "b", "direction_is_clear_of_the_k_point_error": true, "spin_magnetisation_T": 0.16, "orbital_moments_μB": {"spins along [103]": {"Cr": -0.009}, "spins along [1 0 0.02]": {"Cr": -0.012}}}, "structure": {"cell": {"a": 4.163, "b": 5.745, "c": 6.444, "beta": 103.3}, "sites": [["Ba", "2e", 0.3882, 0.25, 0.7278], ["Cr", "2e", 0.0819, 0.25, 0.1687], ["N", "2a", 0, 0, 0], ["N", "2e", 0.4941, 0.25, 0.3164], ["N", "2e", 0.8114, 0.25, 0.3687]], "relaxed_in": "r²SCAN", "starting_structure": "a calculated one from the Alexandria database"}, "ground_state": {"method": "r²SCAN", "program": "dft", "energy_above_hull_meV_per_atom": 50, "magnetic_order": "ferromagnetic"}, "notes_on_the_results": {"notes": ["Spin–orbit coupling is added to the collinear state by second variation. In r²SCAN the spin moments within atomic spheres are Cr 1.13, N1 −0.18, N2 −0.09, N3 −0.09 μB.", "The easiest direction is [103]. Spins along [1 0 0.02] cost 0.0347 meV per magnetic atom more, and along b, the hardest, 0.0964. The barrier between the first two is K = 0.074 MJ/m³, to within about 0.005 from the k-points and how they are summed.", "In meV per magnetic atom, the energy along [1 0 0.02] less that along [103] is made of +0.0344 from spin–orbit coupling in second variation with smearing, +0.0015 from removing the smearing and −0.0012 from the dipolar fields between the atoms (without a sample's shape). Half the change in each element's spin–orbit energy is Ba +0.0050, Cr +0.0275, N +0.0015. That splits what two elements cause together equally between them, and would add up to the first part if second order were exact.", "Orbital moments are means over a site's atoms, projected on orthogonalised (Löwdin) atomic orbitals, in second variation, and positive where parallel to the atom's spin.", "The anisotropy field 2|K|/M would be 1.20 T and the hardness 1.96, but no field, magnetic hardness or energy product is given as a value where μ₀M is under 0.2 T.", "The dipolar part is summed over the spin density of the run without spin–orbit coupling. It leaves out each atom's field on itself, taking an atom to be all the points that lie nearest to it. With touching spheres as the atoms, it would be +0.0000 meV per magnetic atom, in place of −0.0012.", "In its projected form, r²SCAN sees the spin density only along the direction that is being tested, so a tilt of the spins away from that direction has no exchange field.", "The finest k-mesh has 2,304 points. The directions' energies are summed on it by tetrahedra, which have no smearing but converge more slowly with the k-mesh. The density, the spin and orbital moments and the elements' shares have a Gaussian smearing of 0.1 eV. The PAW data and the cutoff, of 561 eV, are the defaults of the DFT code.", "The remaining notes are on the crystal's structure and ground state.", "The ground state's bands, in r²SCAN, touch or overlap only slightly, and that functional can close a real gap."]}, "run_times": {"this_property": ["r²SCAN single point (10 atoms, 288 k-points, spin-polarised): 33 s on 4 vCPUs (Intel Xeon).", "NumPy and SciPy, dipolar sum over the spin density: 6 s on 4 vCPUs (Intel Xeon).", "r²SCAN single point with force-theorem magnetic anisotropy, continued from the converged state (10 atoms, 288 k-points, 2,304-point k-mesh for the non-self-consistent bands, spin-polarised): 6.2 min on 4 vCPUs (Intel Xeon).", "Together these used 28 vCPU-minutes."]}}